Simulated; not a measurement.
{"formula": "K2CuZnF6", "space_group": "P4/mbm", "property": "relaxed structure and formation energy", "method": {"name": "r²SCAN+U (U = 3 eV on Cu)", "program": "dft", "known_error": "On oxides, oxysalts and halides of mono- and divalent Cu in our tests, each left out of the fit of its elements' energies, it missed measured formation enthalpies by 0.02 eV per atom on average. Its competing phases and elements may have used any of our builds. Put on one zero, their energies agreed within 0.13 meV per atom in nine of ten, but about one magnetic run in fifty ended in another state."}, "notes": ["A learned potential took the relaxation's first steps, and DFT finished it. No distortion of lower symmetry was looked for, except any that an order of spins or orbitals brings, so the crystal may be unstable against one.", "The hull is built from a list of measured and predicted phases of these elements, in the same method. Most of those were relaxed by a learned potential and then loosely by DFT, which in a few left the potential's cell as it was.", "The energies of the metals with a U, and of O₂, F₂ and Cl₂, each have a shift that is fitted to measured formation enthalpies.", "A label such as F1 counts that element's sites, in the structure's order.", "The formation energy is relative to bcc K, Cu's fitted energy, hcp Zn and F₂'s fitted energy.", "Our list of phases has no other structure of this formula, so none was compared.", "In our tests on five chlorides and bromides, the gap in r²SCAN with a U was up to 1.5 eV too narrow. We have tested no fluoride, whose gap may be several eV too narrow.", "r²SCAN+U can choose the wrong magnetic order, or give one to a crystal that really has none.", "With a U, an order of the d orbitals can distort a crystal far more than it really does."], "caution": "Some of these results are doubtful; see the notes after them.", "structure": {"cell": {"a": 5.759, "c": 7.992}, "sites": [["K", "4e", 0, 0, 0.2529], ["Cu", "2c", 0, 0.5, 0.5], ["Zn", "2d", 0, 0.5, 0], ["F", "4f", 0, 0.5, 0.2518], ["F", "4g", 0.2501, 0.7501, 0], ["F", "4h", 0.2308, 0.7308, 0.5]], "relaxed_in": "r²SCAN+U (U = 3 eV on Cu)", "before_relaxation": {"source": "a calculated one, made by putting other elements into a structure from the Materials Project or the Crystallography Open Database and relaxing it with the learned potential PET-OMat", "space_group": "P4/mmm", "cell": {"a": 4.105, "c": 8.202}, "sites": [["K", "2g", 0, 0, 0.2446], ["Cu", "1c", 0.5, 0.5, 0], ["Zn", "1d", 0.5, 0.5, 0.5], ["F", "2e", 0, 0.5, 0.5], ["F", "2f", 0, 0.5, 0], ["F", "2h", 0.5, 0.5, 0.2468]]}}, "values": {"formation_energy_eV_per_atom": -2.631, "energy_above_hull_meV_per_atom": 1, "band_gap_eV": 2.7, "gap_is_direct": false, "least_direct_gap_eV": 2.88, "density_g_per_cm3": 4.02, "volume_Å3_per_atom": 13.26, "magnetic_order": "ferromagnetic", "kind_of_order_is_decided_in_this_method": false, "net_moment_μB_per_formula_unit": 1.0, "dimensions_of_bonding": 3, "is_polar": false, "nearest_neighbours_Å": {"Cu–F": 1.88, "Zn–F": 2.01, "K–F": 2.84}, "neighbours": {"K": "12 F (4 at 2.84, 4 at 2.87 and 4 at 2.88 Å) [KF₁₂ cuboctahedron]", "Cu": "6 F (2 at 1.88, 2 at 1.98 and 2 at 2.19 Å) [CuF₆ octahedron, uneven bonds]", "Zn": "6 F (2 at 2.01 and 4 at 2.04 Å) [ZnF₆ octahedron]", "F1": "1 Cu at 1.98 Å, 1 Zn at 2.01 Å (Cu–F–Zn 180°) and 4 K at 2.88 Å", "F2": "2 Zn at 2.04 Å (180° apart) and 4 K at 2.87 Å", "F3": "2 Cu at 1.88 and 2.19 Å (180° apart) and 4 K at 2.84 Å"}, "shortest_distances_of_other_pairs_Å": {"K–Cu": 3.49, "K–Zn": 3.52, "K–K": 3.95, "Cu–Zn": 4.0}, "lowest_mixture_of_other_formulas": [{"formula": "KCuF3", "space_group": "I4/mcm", "share_of_atoms": 0.5, "formation_energy_eV_per_atom": -2.417, "structure_is_from": "the Materials Project"}, {"formula": "KZnF3", "space_group": "Pm-3m", "share_of_atoms": 0.5, "formation_energy_eV_per_atom": -2.848, "structure_is_from": "the Materials Project"}], "energy_above_that_mixture_meV_per_atom": 1}, "notes_on_the_results": {"notes": ["The crystal's relaxation began in space group P4/mmm with 10 atoms in the primitive cell, and didn't keep that symmetry.", "Through its 6 F, Cu shares corners with 4 Cu (Cu–F–Cu 180°) and 2 Zn. Through its 6 F, Zn shares corners with 2 Cu and 4 Zn (Zn–F–Zn 180°). That count leaves out K.", "The magnetic order is undecided, since an order that lay near or below parallel spins in rougher runs has no final run on this structure.", "Occupations of the d shells' natural orbitals, out of 1 for each spin, with U = 3 eV on Cu: Cu, majority 1.00 × 3, 0.99 × 2 and minority 1.00 × 3, 0.98, 0.22.", "The electrons with a U may settle in several states, and this is the lowest that a search found in this cell. The orbitals with a U have less symmetry than the starting structure, and the atoms were free to follow.", "The band gap runs from the top of the valence bands at Γ in the majority spin to the bottom of the conduction bands at Z in the other. The least direct gap within one spin lies at Z."]}, "run_times": {"relaxation_and_ground_state": ["r²SCAN+U single point, 17 runs: from 7 s (10 atoms, 64 k-points, spin-polarised, light settings) to 30 s (20 atoms, 32 k-points, spin-polarised, light settings) on 4 vCPUs (Intel Xeon), summing to 5.2 min.", "r²SCAN+U single point, 3 runs (20 atoms, 150 k-points, spin-polarised): 14 to 22 s each on 16 vCPUs (Intel Xeon), summing to 58 s.", "r²SCAN+U search for the lowest filling of the orbitals, 4 runs (spin-polarised, light settings): from 14 s to 3.7 min (both of those: 20 atoms, 18 k-points) on 4 vCPUs (Intel Xeon), summing to 5.3 min.", "r²SCAN+U search for the lowest filling of the orbitals (20 atoms, 8 k-points, spin-polarised, light settings): 15 s on 16 vCPUs (Intel Xeon).", "r²SCAN+U relaxation, 3 runs (spin-polarised): from 14 s (10 atoms, 150 k-points, 6 steps) to 35 s (20 atoms, 36 k-points, 10 steps) on 16 vCPUs (Intel Xeon), summing to 68 s.", "r²SCAN+U relaxation, 3 runs (20 atoms, 36 k-points, spin-polarised): from 15 s (2 steps) to 17 s (5 steps) on 16 vCPUs (Intel Xeon), summing to 49 s.", "r²SCAN+U single point, 6 runs (20 atoms, spin-polarised): from 12 s to 52 s (both of those: 150 k-points) on 16 vCPUs (Intel Xeon), summing to 2.6 min.", "r²SCAN+U single point with band energies, 3 runs (20 atoms, 150 k-points, spin-polarised): from 30 s (bands at 19 k-points) to 47 s (bands at 45 k-points) on 16 vCPUs (Intel Xeon), summing to 1.9 min.", "Together these used 2.8 vCPU-hours."]}}